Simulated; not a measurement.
{"formula": "SrSO3", "space_group": "P2_1/m", "property": "elastic stiffness", "method": {"name": "r²SCAN, from the stresses under strains of about 1% with the atoms relaxed, at 0 K", "program": "dft", "known_error": "In our tests of r²SCAN on semiconductors and insulators without moments, the bulk modulus was typically 6% from the measured one (167 crystals), and the shear modulus 4%, mostly too high (57)."}, "notes": ["The constants are the independent ones, in Voigt's notation, with x along a and y in the plane of a and b.", "The first three moduli are a polycrystal's, as Hill's means of Reuss's and Voigt's bounds, and they give the sound speeds and the Debye temperature. The hydrostatic bulk modulus is a single crystal's, in the limit of zero pressure. The minimum conductivity is Cahill's estimate of what vibrations alone would carry in the same solid fully disordered, at high temperature, and isn't the crystal's.", "An elastically stable crystal can still have unstable vibrations.", "The remaining notes are on the crystal's structure and ground state.", "The gap in r²SCAN is typically 20 to 30% too narrow, by our tests."], "structure": {"cell": {"a": 4.435, "b": 5.273, "c": 6.285, "beta": 105.89}, "sites": [["Sr", "2e", 0.1583, 0.25, 0.2776], ["S", "2e", 0.4237, 0.25, 0.8285], ["O", "2e", 0.7826, 0.25, 0.8745], ["O", "4f", 0.3164, 0.0212, 0.6758]], "relaxed_in": "r²SCAN", "starting_structure": "a calculated one from the Open Quantum Materials Database"}, "values": {"bulk_modulus_GPa": 64.2, "shear_modulus_GPa": 36.1, "young_modulus_GPa": 91.3, "poisson_ratio": 0.26, "elastically_stable": true, "elastic_constants_GPa": {"C11": 137, "C12": 49.3, "C13": 34.4, "C22": 128, "C23": 28.8, "C33": 111, "C44": 25.0, "C55": 33.3, "C66": 42.6, "C15": 10.3, "C25": 1.7, "C35": 17.6, "C46": 3.8}, "density_g_per_cm3": 3.94, "hydrostatic_bulk_modulus_GPa": 61.7, "bulk_modulus_bounds_GPa": [61.7, 66.7], "shear_modulus_bounds_GPa": [34.5, 37.7], "universal_anisotropy_index": 0.54, "bulk_over_shear_modulus": 1.78, "young_moduli_along_x_y_z_GPa": [111, 107, 92.5], "linear_compressibilities_along_x_y_z_per_TPa": [4.2, 4.61, 7.39], "longitudinal_sound_speed_km_per_s": 5.34, "transverse_sound_speed_km_per_s": 3.03, "mean_sound_speed_km_per_s": 3.37, "debye_temperature_K": 415, "minimum_lattice_thermal_conductivity_W_per_m_K": 1.1}, "measured": ["Measured on SrSO3 (orthorhombic): density 3.9 g/cm³."], "ground_state": {"method": "r²SCAN", "program": "dft", "energy_above_hull_meV_per_atom": 71, "magnetic_order": "none"}, "run_times": {"this_property": ["r²SCAN relaxation in a fixed cell for the elastic constants, 9 runs (10 atoms, 144 k-points): from 6 s (2 steps) to 17 s (6 steps) on 16 vCPUs (AMD EPYC), summing to 99 s."]}}